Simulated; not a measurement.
{"formula": "Li3PO4", "space_group": "Pmn2_1", "property": "point defect", "of": {"defect": "Zn on Li's site", "site": ["Li", "4b", 0.2473, 0.3272, 0.5009]}, "method": {"name": "r²SCAN supercell at one k-point, searched from several starting structures in PBEsol, relaxed in VASP, given its energies by single points in our DFT code, corrected for its size, and set against HSE06's band edges", "program": "VASP 6.6.1 for the supercells' structures, with our DFT code for their energies, our DFT code for the band edges and the permittivity, and pydefect 0.10.1 for the correction", "known_error": "Twenty donors' levels were 0.15 eV from measured ones on average, but the seven deeper than 0.1 eV were 0.4 off and the worst 1.4; formation energies were 0.5 eV off for Schottky and Frenkel pairs, nearly all in halides, and a like calculation of neutral oxygen vacancies was 0.8 eV off. All those tests but the oxygen vacancies' had VASP's energies for the supercells, and not our DFT code's. The cells weren't relaxed again in our DFT code, which would usually change the energies only slightly. A capture's relaxation and emission peak are more sensitive to that."}, "notes": ["Charges from +1 to −1 were calculated, in a supercell of 128 atoms whose images lie 11.4 Å apart. There, at one mean-value k-point, away from Γ, VASP relaxed twelve defect structures with PBEsol, and then, with r²SCAN, the best at each charge that the defect held. A relaxation stops, often at its first step in the second functional, once it is predicted to gain under 4 meV more in the first or 8 meV in the second, and that gain is counted. One that runs out of steps may have up to 50 meV left. The size correction (after Kumagai and Oba) uses a static permittivity of 5.0 to 5.7 by axis. Of two sites it is on the one that is lowest at a charge of +1, by 0.03 eV in PBEsol. Its other charges were started only there, and on another site its levels may differ.", "The remaining notes are on the crystal's structure and ground state.", "The gap in r²SCAN is typically 20 to 30% too narrow, by our tests."], "caution": "Some of these results are doubtful; see the notes after them.", "structure": {"cell": {"a": 6.086, "b": 5.213, "c": 4.83}, "sites": [["Li", "2a", 0, 0.1581, 0], ["Li", "4b", 0.2473, 0.3272, 0.5009], ["P", "2a", 0, 0.8254, 0.509], ["O", "2a", 0, 0.1065, 0.4072], ["O", "2a", 0, 0.8198, 0.8285], ["O", "4b", 0.2082, 0.6865, 0.4026]], "relaxed_in": "r²SCAN", "starting_structure": "a measured one from the Crystallography Open Database"}, "values": {"host_band_gap_eV": 8.01, "stable_charges": [1, -1], "further_charges_may_be_stable": true, "transition_levels": [{"charges": "+1/-1", "above_valence_band_eV": 6.13, "below_conduction_band_eV": 1.88}], "formation_energy_with_fermi_level_at_valence_band_top_eV": {"+1": -3.5, "0": 2.71, "-1": 8.77}, "formation_energy_with_fermi_level_in_mid_gap_eV": 0.51, "growth_for_these_energies": {"favours_the_defect": "most", "chemical_potentials_from_elements_at_0_K_eV": {"Zn": 0.0, "Li": -2.18}, "in_equilibrium_with": ["elemental Zn", "solid LiZnPO₄ from the Materials Project"]}, "capture_of_a_carrier": {"charge_before": -1, "captures": "hole", "zero_phonon_line_eV": 6.06, "relaxation_energy_eV": 1.61, "mean_phonon_energy_meV": 62, "huang_rhys_factor": 26.1, "classical_barrier_to_nonradiative_capture_eV": 3.06, "emission_peak_if_radiative_eV": 4.44, "emission_width_at_300_K_eV": 0.82}}, "ground_state": {"method": "r²SCAN", "program": "our DFT code", "energy_above_hull_meV_per_atom": 0, "magnetic_order": "none"}, "notes_on_the_results": {"notes": ["Aligned by the mean electrostatic potential, HSE06's valence-band top lies 0.87 eV below r²SCAN's, and its conduction-band bottom 0.32 eV above r²SCAN's, whose gap is 6.82 eV with the supercell's settings. Unless it is said below, a deep level stays put while those edges move, so its depth changes by that edge's shift.", "The formation energies and levels are from single points in our DFT code with r²SCAN, at the same k-point, on the structures that VASP relaxed: the perfect cell's and the defect's at charges of +1, 0 and −1. The elements' energies are our DFT code's too, as the chemical potentials are. The structures, the spins, the orbitals that decide which states count and the relaxation that follows a capture are VASP's. So are r²SCAN's own gap and band edges above, and the energy by which the perfect crystal traps a carrier, which therefore compares only roughly with the energies here.", "The level (+1/−1) takes more than one electron at once, but there the charge 0 lies 0.07 eV higher, so near that a negative U isn't shown.", "At a charge of +1, it has 4 O at 1.96 Å, where Li had 4 O at 1.91 to 1.96 Å. At a charge of −1, it has 4 O at 2.32 to 2.53 Å and 2 Li at 2.80 to 2.83 Å, where Li had 4 O at 1.91 to 1.96 Å and 1 Li at 2.98 Å, and 2 O atoms have moved 0.6 to 0.7 Å away from the defect's site.", "At a charge of −1 the defect can capture a hole from the valence-band top, which frees 6.06 eV. The atoms then move, by 3.3 amu^½ Å in mass-weighted distance, and give 1.61 eV to phonons, so the emission peaks at 4.44 eV. Of that relaxation, 0.40 eV is the correction for the cell's size, mostly for the ions' polarisation beyond it. The motion and its forces are only those within the cell. By the forces that set off that motion, the phonons' mean energy is 62 meV, and so the Huang–Rhys factor is 26. That makes the band 0.74 eV wide at half its height in the cold, and 0.82 eV at 300 K. The two states' parabolas cross 3.1 eV up, which is the classical barrier to capture without light. Any error in HSE06's gap passes into these energies. This capture is at the level (0/−1), 6.06 eV above the valence-band top and 1.95 eV below the conduction-band bottom. That isn't among the levels above, since the state at a charge of 0 misses being stable by 0.07 eV where it comes nearest. In that state, with one unpaired electron and 47% of the atoms' spin on one Zn, it has 4 O at 2.10 to 2.20 Å, where Li had 4 O at 1.91 to 1.96 Å. Stiff modes rule the phonons' mean energy, so the Huang–Rhys factor is a lower bound. The hole is taken from its band's edge, though by this method it first traps itself in this crystal, by 0.95 eV, which would lower the zero-phonon line by as much. In our tests in GaN, this method's emission peaks were 0.15 to 0.9 eV too low.", "O₂ is taken as no richer than at 1000 K and 1 bar, and all else is at 0 K. With the Fermi level less than 3.50 eV above the valence-band top its energy is below zero, so it would form until it had pushed the Fermi level back.", "Only the nearest neighbours are listed, so longer bonds may be left out. HSE06 often makes so wide a gap too narrow, by a few tenths of an eV or, in the widest, by over 2 eV, so levels may lie further from one edge or both than is given, and one just inside the true gap may be missed. The edges' error also passes into the formation energies of charged states, and of those with a shallow or localised carrier."]}, "run_times": {"this_property": ["Our DFT code, r²SCAN single point (16 atoms, 72 k-points): 5 s on 4 vCPUs (AMD EPYC 9R45).", "Our DFT code, HSE06 single point with band energies (16 atoms, 36 k-points, bands at 4 k-points): 35 s on 16 vCPUs (AMD EPYC).", "Our DFT code, r²SCAN single point with band energies (16 atoms, 108 k-points, bands at 4 k-points): 9 s on 4 vCPUs (AMD EPYC).", "Our DFT code, r²SCAN DFPT Γ-point phonons, permittivity and Born charges with their ground state (16 atoms, 72 k-points, further k-points of its own for the field's response): 23 s on 16 vCPUs (AMD EPYC).", "pydefect, finite-size charge corrections, 12 runs: 2 to 3 s each on 4 vCPUs, summing to 26 s.", "Our DFT code, r²SCAN single point, 4 runs (128 atoms, 1 k-point): from 28 s to 49 s (spin-polarised) on 4 vCPUs (Intel Xeon), summing to 2.3 min.", "Its runs, timed or not, include those on the perfect crystal, and any on an element, but not those behind its hull of competing phases."]}}